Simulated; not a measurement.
{"formula": "TmCuAs2", "space_group": "P4/nmm", "property": "optical response and colour of a metal", "method": {"name": "r²SCAN", "program": "our DFT code", "known_error": "In our tests on 21 metals, its reflectance near 633 nm missed the measured one by 4 percentage points in the median, but by 19 to 28 in copper, TiN and AuAl₂, and in an earlier test by 38 in VN."}, "notes": ["The spectrum is that of independent particles, without local fields or spin–orbit coupling. The free electrons' damping isn't calculated, but taken as 0.1 eV. The transitions between bands are smeared by 0.1 eV, and their lifetimes, which would smooth peaks and dips, are left out.", "A reflectance is a flat surface's at normal incidence, and the colour is that of its mirror reflection in daylight. They and ε are means over polarisations. The film is free-standing and has that mean ε, and the sunlight is AM1.5G. The sphere is far smaller than the wavelength, and a value for a range is a mean over photon energy. The dip is the lowest clear local minimum from 390 to 750 nm, and its place is only rough.", "r²SCAN puts the filled d bands of Cu too high, so any transitions from them begin too low, in a true metal by some tenths of an eV. The 4f electrons of Tm are held in the core, so every transition from or to them is missing.", "The lowest plasmon is taken as the first energy at which ε₁ rises through zero with an ε₂ under 2, or under 5 if that zero is sharp. The strongest peak of energy loss can lie far higher. Over 8 eV ε₁ often grazes zero, so the plasmon can be many eV wide, and another zero could have counted. Its energy hasn't been tested against measurement.", "The remaining notes are on the crystal's structure and ground state.", "Tm is calculated as trivalent, with its 4f electrons held in the core, so their moment and levels are left out. Its PAW file is pslibrary's, regenerated with an added f projector that was set by agreement with VASP."], "values": {"unscreened_plasma_energy_of_free_electrons_eV": 5.41, "least_unscreened_plasma_energy_over_polarisations_eV": 1.3, "polarisation_of_plasmon_and_onset": "across c", "lowest_plasmon_eV": 17.46, "interband_onset_eV": null, "reflectance_percent": {"450 nm": 38, "550 nm": 45, "633 nm": 49, "650 nm": 49}, "permittivity_at_633_nm": {"ε1": 2.8, "ε2": 13}, "dip_in_reflectance": {"wavelength_nm": 460, "reflectance_percent": 37}, "interband_ε2": {"0.5 eV": 24, "0.75 eV": 21, "1 eV": 12, "1.25 eV": 11, "1.5 eV": 11, "2 eV": 13, "3 eV": 13, "5 eV": 8.1}, "colour_CIELAB": {"L*": 73, "a*": 3, "b*": 8, "C*": 9}, "sunlight_absorbed_by_an_opaque_piece_percent": 45, "daylight_through_a_10_nm_film_percent": 37, "width_of_hyperbolic_range_eV": 0.95, "absorption_of_a_small_sphere_in_water_um2_per_um3": {"400 to 700 nm": 16, "700 to 1350 nm": 5.9}, "mean_interband_ε2_from_800_to_2500_nm": 16}, "structure": {"origin_choice": 2, "cell": {"a": 3.846, "c": 9.772}, "sites": [["Tm", "2c", 0.25, 0.25, 0.2651], ["Cu", "2a", 0.75, 0.25, 0], ["As", "2b", 0.75, 0.25, 0.5], ["As", "2c", 0.25, 0.25, 0.838]], "relaxed_in": "r²SCAN", "starting_structure": "a measured one from the Crystallography Open Database"}, "ground_state": {"method": "r²SCAN", "program": "our DFT code", "energy_above_hull_meV_per_atom": 0, "magnetic_order_without_4f_moments": "none"}, "notes_on_the_results": {"notes": ["The free electrons' plasma energy is 5.41 eV (6.6 across c and 1.3 along c). The plasmon is given for light polarised across c, where the crystal conducts best. That polarisation's ε₁ first rises through zero at 2.40 eV, but with an ε₂ of 8.4 that is too damped to count as a plasmon. The lowest zero that is sharp, or has little loss, is the plasmon at 17.46 eV.", "Up to 8 eV, the mean ε₂ of the transitions between bands has a local peak of 15 at 4.0 eV. For light polarised across c, the ε₂ of the transitions between bands is already over 1 at 0.3 eV, the lowest energy that is looked at, so no onset is given. A clear window, in which it stays under 1 just above the plasmon, is looked for only where the plasmon lies under 5 eV.", "At 633 nm, by axis, ε is −3.0 + 13i across c and 14 + 14i along c. Depending on the polarisation, it reflects 51% across c and 44% along c, a contrast of 8 points by the unrounded values.", "Between 0.5 and 5 eV, a small sphere of it in water absorbs with its most prominent peak at 2.36 eV, where its cross-section for each volume is 20 μm² per μm³ and ε is −0.47 + 8.6i for the polarisation that absorbs most. By 5 eV that cross-section has risen further, to 59. The sphere's plasmon needs ε₁ near −3.5 and a small ε₂.", "From 0.43 eV to 1.38 eV the crystal is hyperbolic: ε₁ is negative for one polarisation and positive for another, and in both larger in size than ε₂. The loss matters least at 0.84 eV, where ε is −57 + 27i across c and 17 + 8.7i along c. Its lower end is set by the positive ε₁, and just beyond it ε is 11 + 12i along c. Its upper end is set by the negative ε₁, and just beyond it ε is −13 + 13i across c."]}, "run_times": {"this_property": ["Our DFT code, r²SCAN single point with independent-particle optics (8 atoms, 384 k-points, 53 empty bands): 16 min on 4 vCPUs (AMD EPYC)."]}}